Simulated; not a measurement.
{"material": "amorphous Ge₀.₉In₀.₁O₁.₉₅ on InGaP₂", "family": "amorphous insulators on silicon, germanium and other cubic channels", "design": {"channel": "InGaP2", "host": "Ge", "guest": "In", "share": 0.1, "nitrogen": 0}, "what": "one periodic stack of amorphous Ge₀.₉In₀.₁O₁.₉₅ and InGaP₂(001), with two interfaces", "formula": "Ga24In28Ge41O100P40", "method": "A stack is periodic, with two abrupt interfaces on InGaP₂(001), and has no native oxide, interlayer, hydrogen or fixed charge. Both of the channel's faces end in Ga and In. The insulator has just enough extra anions to take the electrons of the faces' cut bonds. The channel is an unstrained, ordered cell of eight atoms, and not a random alloy. The insulator was melted and quenched between the faces by the learned potential PET-MAD, with every mass set to 25 u, under restraints that keep the channel whole, its back bonds free of anions, the anions apart and the film unpolarised. Then r²SCAN relaxed it for up to about eight steps at one k-point, with the channel's inner planes held, and lined up the two sides by the potentials at their atoms. The insulator's edges are medians over 6 cells of the glass alone, which PET-MAD quenched and r²SCAN relaxed. They are from PBE0 with 1/ε∞ of exact exchange, in one snapshot of PET-MAD's zero-point and 300 K vibrations. The channel's edges are HSE06's at r²SCAN's lattice, with the valence edge raised as spin–orbit coupling raises r²SCAN's. The code is our DFT code, but for the channel's lattice and spin–orbit shift and the glass's ε∞, which are VASP's.", "check_against_measurements": {"summary": "This method failed its check, against internal photoemission from one group on 12 channels and photoemission from seven groups on silicon. Between channels, a change in the insulator's conduction edge over the channel's valence edge was 0.68 eV off (root mean square), where 0.5 was allowed and predicting no change gives 0.70. A change of insulator was 0.69 eV off for electrons, against 0.64, and 0.87 for holes, against 0.92. Without silica, both were about twice as far off as predicting no change. Against internal photoemission, the conduction edges of insulators other than silica lay 0.5 eV too low on silicon, on average, and 0.5 eV too high on germanium. Barriers for holes were 0.7 eV too high on average, and Al₂O₃'s and HfO₂'s on silicon 0.9 to 2.3 eV too high. Nine of the alloy channels weren't compared, SiGe among them. The channel's gap, which the barrier for electrons subtracts, is unchecked, as are the density, the permittivity and the bonds.", "properties": {}}, "caveats": ["The potential feels no long-range field, and it sets where the ions near the interface end up, and so the interface's dipole. Melting eight pairs again in r²SCAN moved their mean barriers by up to 0.7 eV, and the standard errors leave that out.", "A stack has a gap if r²SCAN gives it over 0.3 eV at its one k-point. The others are averaged in, and the mean is unsound if they are the majority.", "By our own rule, a cell is partly crystallised if its cations' strongest Bragg peak is over half a perfect crystal's. Glassy ones have 0.15 to 0.4 of it, and some lie between.", "The hybrid's gaps of these glasses can miss those of real films by about 2 eV either way. Silica's is 9.9 eV against a measured 8.9 (Afanas'ev and Stesmans, 2000)."], "this_stack": {"electron_barrier_ev": 0.365, "hole_barrier_ev": 4.164, "r2scan_gap_at_one_k_point_ev": 1.254}, "mean_of_all_stacks": {"electron_barrier_ev": 0.846, "hole_barrier_ev": 3.683, "percent_with_a_gap": 70.0}, "partly_crystallised": false, "strongest_bragg_peak_of_the_cations": 0.238, "mean_atom_of_the_channel_faces": {"bonds_to_insulator_anions": 2.375, "bonds_to_insulator_cations": 0.188, "bonds_along_the_face": 0.0, "share_with_under_four_bonds": 0.0}, "largest_force_left_ev_angstrom": 0.116, "quench_ps": 14.7, "structure_from_learned_potential": {"lattice_angstrom": [[11.355, 0.0, 0.0], [0.0, 11.355, 0.0], [0.0, 0.0, 32.741]], "sites_fractional": [["Ga", 0.005, 0.0252, 0.4444], ["In", 0.2734, 0.2486, 0.4281], ["Ga", 0.0084, 0.5089, 0.4287], ["In", 0.2702, 0.77, 0.4301], ["Ga", 0.539, 0.9636, 0.4408], ["In", 0.7085, 0.218, 0.4407], ["Ga", 0.5268, 0.4971, 0.4261], ["In", 0.7241, 0.7203, 0.4442], ["P", 0.1279, 0.3782, 0.3905], ["P", 0.4002, 0.112, 0.39], ["P", 0.1095, 0.8845, 0.3959], ["P", 0.3934, 0.6278, 0.3901], ["P", 0.6244, 0.3598, 0.3863], ["P", 0.8843, 0.1324, 0.3971], ["P", 0.6296, 0.8592, 0.3881], ["P", 0.8839, 0.635, 0.3923], ["Ga", 0.9999, 0.252, 0.3497], ["In", 0.25, 0.0032, 0.3483], ["Ga", 0.9994, 0.7553, 0.3489], ["In", 0.2555, 0.505, 0.3461], ["Ga", 0.4972, 0.2461, 0.3462], ["In", 0.757, 0.0032, 0.3493], ["Ga", 0.5035, 0.7529, 0.3456], ["In", 0.7553, 0.5016, 0.3482], ["P", 0.1144, 0.125, 0.3035], ["P", 0.3856, 0.375, 0.3035], ["P", 0.1144, 0.625, 0.3035], ["P", 0.3856, 0.875, 0.3035], ["P", 0.6144, 0.125, 0.3035], ["P", 0.8856, 0.375, 0.3035], ["P", 0.6144, 0.625, 0.3035], ["P", 0.8856, 0.875, 0.3035], ["Ga", 0.0, 0.0, 0.2601], ["In", 0.25, 0.25, 0.2601], ["Ga", 0.0, 0.5, 0.2601], ["In", 0.25, 0.75, 0.2601], ["Ga", 0.5, 0.0, 0.2601], ["In", 0.75, 0.25, 0.2601], ["Ga", 0.5, 0.5, 0.2601], ["In", 0.75, 0.75, 0.2601], ["P", 0.1144, 0.375, 0.2168], ["P", 0.3856, 0.125, 0.2168], ["P", 0.1144, 0.875, 0.2168], ["P", 0.3856, 0.625, 0.2168], ["P", 0.6144, 0.375, 0.2168], ["P", 0.8856, 0.125, 0.2168], ["P", 0.6144, 0.875, 0.2168], ["P", 0.8856, 0.625, 0.2168], ["Ga", 0.0, 0.25, 0.1734], ["In", 0.25, 0.0, 0.1734], ["Ga", 0.0, 0.75, 0.1734], ["In", 0.25, 0.5, 0.1734], ["Ga", 0.5, 0.25, 0.1734], ["In", 0.75, 0.0, 0.1734], ["Ga", 0.5, 0.75, 0.1734], ["In", 0.75, 0.5, 0.1734], ["P", 0.1144, 0.125, 0.1301], ["P", 0.3856, 0.375, 0.1301], ["P", 0.1144, 0.625, 0.1301], ["P", 0.3856, 0.875, 0.1301], ["P", 0.6144, 0.125, 0.1301], ["P", 0.8856, 0.375, 0.1301], ["P", 0.6144, 0.625, 0.1301], ["P", 0.8856, 0.875, 0.1301], ["Ga", 0.9986, 0.0061, 0.0864], ["In", 0.2574, 0.2408, 0.0867], ["Ga", 0.001, 0.5034, 0.0857], ["In", 0.2398, 0.7568, 0.0873], ["Ga", 0.5036, 0.9994, 0.0875], ["In", 0.7472, 0.2535, 0.0841], ["Ga", 0.4971, 0.5037, 0.0883], ["In", 0.754, 0.7507, 0.0869], ["P", 0.13, 0.3778, 0.0456], ["P", 0.3914, 0.1148, 0.0417], ["P", 0.1115, 0.884, 0.043], ["P", 0.3824, 0.6345, 0.0475], ["P", 0.6035, 0.3825, 0.043], ["P", 0.8856, 0.1249, 0.042], ["P", 0.6345, 0.893, 0.0453], ["P", 0.8847, 0.6298, 0.0403], ["Ga", 0.988, 0.2762, 0.0074], ["In", 0.2612, 0.9861, 0.9958], ["Ga", 0.9911, 0.7674, 0.9988], ["In", 0.2965, 0.4707, 0.0037], ["Ga", 0.5197, 0.2287, 0.9997], ["In", 0.7569, 0.0085, 0.9891], ["Ga", 0.5044, 0.771, 0.0126], ["In", 0.7195, 0.5279, 0.0011], ["O", 0.1868, 0.019, 0.7385], ["Ge", 0.2589, 0.1044, 0.7017], ["Ge", 0.8873, 0.3919, 0.9387], ["O", 0.1416, 0.6904, 0.7253], ["Ge", 0.3385, 0.8899, 0.5102], ["O", 0.9463, 0.8779, 0.5728], ["O", 0.1701, 0.3128, 0.846], ["O", 0.3469, 0.2311, 0.7172], ["O", 0.7186, 0.9788, 0.7792], ["O", 0.4547, 0.5803, 0.6105], ["O", 0.8725, 0.8508, 0.9675], ["O", 0.5449, 0.1585, 0.7744], ["O", 0.5864, 0.689, 0.7531], ["O", 0.7593, 0.5053, 0.939], ["Ge", 0.4653, 0.6526, 0.7231], ["O", 0.2612, 0.7488, 0.5009], ["In", 0.2945, 0.4392, 0.8285], ["O", 0.728, 0.6302, 0.6907], ["Ge", 0.4664, 0.4711, 0.6471], ["O", 0.0544, 0.6125, 0.4734], ["O", 0.9422, 0.9438, 0.4864], ["O", 0.7966, 0.3209, 0.9021], ["Ge", 0.0412, 0.2784, 0.5769], ["O", 0.9433, 0.6096, 0.8284], ["O", 0.8513, 0.6769, 0.6153], ["O", 0.3159, 0.4051, 0.6432], ["O", 0.3251, 0.4009, 0.8925], ["O", 0.8009, 0.2108, 0.7678], ["Ge", 0.5623, 0.0064, 0.7797], ["O", 0.5913, 0.0977, 0.4617], ["Ge", 0.1846, 0.6174, 0.5209], ["O", 0.7729, 0.5194, 0.7684], ["O", 0.3445, 0.0054, 0.6735], ["O", 0.4444, 0.4993, 0.964], ["O", 0.1669, 0.2084, 0.6742], ["O", 0.8069, 0.4373, 0.6412], ["O", 0.9294, 0.6895, 0.9139], ["Ge", 0.7891, 0.245, 0.8199], ["Ge", 0.8362, 0.5808, 0.6568], ["Ge", 0.254, 0.3307, 0.6904], ["O", 0.8726, 0.0848, 0.9403], ["Ge", 0.0827, 0.6735, 0.6763], ["O", 0.4574, 0.8998, 0.5431], ["Ge", 0.3592, 0.4022, 0.4998], ["O", 0.936, 0.0283, 0.7316], ["O", 0.0237, 0.9109, 0.8014], ["Ge", 0.1962, 0.1404, 0.5139], ["O", 0.6552, 0.1714, 0.9764], ["O", 0.8548, 0.5187, 0.5225], ["O", 0.0303, 0.9224, 0.9071], ["O", 0.4971, 0.9591, 0.8254], ["O", 0.968, 0.5736, 0.684], ["Ge", 0.7069, 0.9943, 0.6555], ["Ge", 0.6785, 0.4453, 0.8953], ["Ge", 0.9405, 0.6408, 0.5115], ["O", 0.0421, 0.8021, 0.6511], ["O", 0.415, 0.7616, 0.6894], ["O", 0.3813, 0.9054, 0.4586], ["O", 0.7131, 0.8736, 0.5551], ["O", 0.5275, 0.6818, 0.534], ["O", 0.4021, 0.9949, 0.9038], ["Ge", 0.7347, 0.6525, 0.7437], ["Ge", 0.1976, 0.6394, 0.9346], ["O", 0.0554, 0.6582, 0.5481], ["O", 0.4636, 0.1919, 0.8554], ["O", 0.6656, 0.5197, 0.5768], ["Ge", 0.9983, 0.6024, 0.8779], ["Ge", 0.024, 0.0651, 0.9282], ["O", 0.644, 0.9802, 0.933], ["O", 0.3979, 0.2826, 0.9648], ["O", 0.5387, 0.7703, 0.9066], ["O", 0.0557, 0.1515, 0.7959], ["Ge", 0.8084, 0.1538, 0.5827], ["O", 0.7054, 0.0771, 0.701], ["O", 0.8678, 0.3868, 0.9927], ["O", 0.125, 0.1297, 0.4663], ["O", 0.2607, 0.562, 0.5663], ["O", 0.4797, 0.5165, 0.697], ["O", 0.6556, 0.3279, 0.8267], ["O", 0.1306, 0.081, 0.9663], ["Ge", 0.6964, 0.3973, 0.607], ["Ge", 0.4928, 0.6401, 0.9336], ["In", 0.7092, 0.1537, 0.9118], ["O", 0.9882, 0.462, 0.9022], ["O", 0.4878, 0.9374, 0.7409], ["Ge", 0.8687, 0.378, 0.5003], ["O", 0.9236, 0.3913, 0.4513], ["O", 0.4565, 0.4304, 0.5395], ["O", 0.706, 0.0966, 0.6168], ["In", 0.1464, 0.35, 0.9097], ["O", 0.7441, 0.296, 0.4952], ["O", 0.5823, 0.3226, 0.9107], ["O", 0.1945, 0.6079, 0.6472], ["O", 0.8381, 0.7512, 0.5018], ["O", 0.7365, 0.5346, 0.8568], ["Ge", 0.0541, 0.0196, 0.7663], ["O", 0.0154, 0.289, 0.9502], ["O", 0.342, 0.6878, 0.9336], ["O", 0.6155, 0.8457, 0.4776], ["O", 0.5741, 0.9174, 0.6554], ["O", 0.8063, 0.863, 0.8713], ["Ge", 0.4455, 0.3855, 0.9261], ["O", 0.259, 0.0626, 0.8355], ["Ge", 0.5205, 0.2666, 0.8117], ["O", 0.1614, 0.19, 0.5627], ["O", 0.1973, 0.4447, 0.7187], ["O", 0.1726, 0.5353, 0.7989], ["Ge", 0.8329, 0.5016, 0.8166], ["O", 0.7426, 0.2907, 0.5738], ["In", 0.8545, 0.856, 0.8116], ["O", 0.6259, 0.5765, 0.4579], ["Ge", 0.5237, 0.5555, 0.5622], ["O", 0.8925, 0.3606, 0.8233], ["Ge", 0.403, 0.0502, 0.8541], ["O", 0.9441, 0.1946, 0.6061], ["O", 0.5885, 0.6699, 0.9777], ["Ge", 0.5087, 0.9062, 0.9284], ["O", 0.2423, 0.9977, 0.5266], ["O", 0.5667, 0.3614, 0.6349], ["Ge", 0.7953, 0.0765, 0.7433], ["Ge", 0.2065, 0.5001, 0.6107], ["O", 0.4313, 0.3795, 0.7966], ["O", 0.8326, 0.0732, 0.5392], ["Ge", 0.1415, 0.1627, 0.8392], ["O", 0.1506, 0.6273, 0.8829], ["Ge", 0.4573, 0.9099, 0.6895], ["O", 0.2409, 0.499, 0.4913], ["O", 0.7727, 0.1259, 0.8522], ["O", 0.828, 0.9023, 0.6537], ["O", 0.9873, 0.318, 0.5294], ["O", 0.4201, 0.3904, 0.4515], ["O", 0.4296, 0.8851, 0.9765], ["Ge", 0.5892, 0.8244, 0.5294], ["O", 0.1844, 0.4925, 0.9534], ["O", 0.828, 0.7592, 0.7611], ["Ge", 0.9142, 0.8181, 0.6203], ["O", 0.2994, 0.2531, 0.4968], ["O", 0.1236, 0.7292, 0.9687], ["O", 0.0928, 0.3984, 0.607], ["O", 0.536, 0.5288, 0.8975], ["Ge", 0.8987, 0.8412, 0.9127], ["Ge", 0.854, 0.9166, 0.5301], ["O", 0.0754, 0.1589, 0.8882], ["O", 0.3582, 0.6198, 0.7592], ["Ge", 0.2135, 0.5735, 0.75]]}, "structure_after_r2scan": {"lattice_angstrom": [[11.355, 0.0, 0.0], [0.0, 11.355, 0.0], [0.0, 0.0, 32.741]], "sites_fractional": [["Ga", 0.0026, 0.015, 0.4431], ["In", 0.2685, 0.2437, 0.4272], ["Ga", 0.0025, 0.4991, 0.4272], ["In", 0.2694, 0.7619, 0.4311], ["Ga", 0.5344, 0.9565, 0.4403], ["In", 0.7027, 0.212, 0.4393], ["Ga", 0.5206, 0.4893, 0.4245], ["In", 0.7151, 0.7132, 0.4412], ["P", 0.1249, 0.3733, 0.3897], ["P", 0.3985, 0.1096, 0.3898], ["P", 0.1088, 0.8768, 0.3961], ["P", 0.3917, 0.6253, 0.3893], ["P", 0.6226, 0.3549, 0.3852], ["P", 0.8818, 0.1278, 0.3973], ["P", 0.6262, 0.8556, 0.3871], ["P", 0.883, 0.6331, 0.3926], ["Ga", 0.9967, 0.2478, 0.3492], ["In", 0.2479, 0.9998, 0.3487], ["Ga", 0.9991, 0.7528, 0.3484], ["In", 0.2531, 0.5027, 0.346], ["Ga", 0.494, 0.2434, 0.3455], ["In", 0.755, 0.0016, 0.3491], ["Ga", 0.5004, 0.7502, 0.3448], ["In", 0.7536, 0.4995, 0.3482], ["P", 0.1144, 0.125, 0.3035], ["P", 0.3856, 0.375, 0.3035], ["P", 0.1144, 0.625, 0.3035], ["P", 0.3856, 0.875, 0.3035], ["P", 0.6144, 0.125, 0.3035], ["P", 0.8856, 0.375, 0.3035], ["P", 0.6144, 0.625, 0.3035], ["P", 0.8856, 0.875, 0.3035], ["Ga", 0.0, 0.0, 0.2601], ["In", 0.25, 0.25, 0.2601], ["Ga", 0.0, 0.5, 0.2601], ["In", 0.25, 0.75, 0.2601], ["Ga", 0.5, 0.0, 0.2601], ["In", 0.75, 0.25, 0.2601], ["Ga", 0.5, 0.5, 0.2601], ["In", 0.75, 0.75, 0.2601], ["P", 0.1144, 0.375, 0.2168], ["P", 0.3856, 0.125, 0.2168], ["P", 0.1144, 0.875, 0.2168], ["P", 0.3856, 0.625, 0.2168], ["P", 0.6144, 0.375, 0.2168], ["P", 0.8856, 0.125, 0.2168], ["P", 0.6144, 0.875, 0.2168], ["P", 0.8856, 0.625, 0.2168], ["Ga", 0.0, 0.25, 0.1734], ["In", 0.25, 0.0, 0.1734], ["Ga", 0.0, 0.75, 0.1734], ["In", 0.25, 0.5, 0.1734], ["Ga", 0.5, 0.25, 0.1734], ["In", 0.75, 0.0, 0.1734], ["Ga", 0.5, 0.75, 0.1734], ["In", 0.75, 0.5, 0.1734], ["P", 0.1144, 0.125, 0.1301], ["P", 0.3856, 0.375, 0.1301], ["P", 0.1144, 0.625, 0.1301], ["P", 0.3856, 0.875, 0.1301], ["P", 0.6144, 0.125, 0.1301], ["P", 0.8856, 0.375, 0.1301], ["P", 0.6144, 0.625, 0.1301], ["P", 0.8856, 0.875, 0.1301], ["Ga", 0.9975, 0.0055, 0.0862], ["In", 0.2561, 0.2416, 0.0865], ["Ga", 0.9999, 0.5025, 0.0859], ["In", 0.239, 0.7575, 0.0878], ["Ga", 0.5027, 0.999, 0.0872], ["In", 0.7452, 0.254, 0.0839], ["Ga", 0.4965, 0.5022, 0.0877], ["In", 0.7541, 0.7499, 0.0867], ["P", 0.1242, 0.3756, 0.0444], ["P", 0.3875, 0.1118, 0.0409], ["P", 0.1072, 0.8794, 0.0422], ["P", 0.3784, 0.6326, 0.0471], ["P", 0.5985, 0.3787, 0.041], ["P", 0.8811, 0.1217, 0.0411], ["P", 0.631, 0.8891, 0.0442], ["P", 0.8822, 0.626, 0.0395], ["Ga", 0.9811, 0.2737, 0.0066], ["In", 0.2567, 0.9813, 0.9958], ["Ga", 0.9876, 0.7619, 0.9976], ["In", 0.2822, 0.4787, 0.0028], ["Ga", 0.5126, 0.2245, 0.9975], ["In", 0.7495, 0.0053, 0.9883], ["Ga", 0.5006, 0.7652, 0.0119], ["In", 0.7175, 0.5237, 0.9997], ["O", 0.1712, 0.9979, 0.7396], ["Ge", 0.2401, 0.0788, 0.7013], ["Ge", 0.8799, 0.3828, 0.9366], ["O", 0.1279, 0.663, 0.7196], ["Ge", 0.3319, 0.8893, 0.5099], ["O", 0.9334, 0.8701, 0.5726], ["O", 0.1566, 0.2937, 0.843], ["O", 0.3253, 0.2098, 0.714], ["O", 0.7024, 0.9543, 0.7796], ["O", 0.4239, 0.5587, 0.6053], ["O", 0.8652, 0.8407, 0.9659], ["O", 0.5224, 0.1294, 0.7702], ["O", 0.5676, 0.6448, 0.7505], ["O", 0.7536, 0.5002, 0.9362], ["Ge", 0.4431, 0.6209, 0.7213], ["O", 0.2441, 0.7554, 0.502], ["In", 0.2795, 0.42, 0.8252], ["O", 0.7127, 0.6065, 0.6864], ["Ge", 0.4363, 0.4491, 0.642], ["O", 0.0504, 0.5948, 0.4757], ["O", 0.9502, 0.9514, 0.4904], ["O", 0.7865, 0.3127, 0.9007], ["Ge", 0.009, 0.2603, 0.5753], ["O", 0.9247, 0.5981, 0.8265], ["O", 0.839, 0.6555, 0.6112], ["O", 0.2892, 0.3772, 0.6384], ["O", 0.3146, 0.389, 0.8889], ["O", 0.7915, 0.1835, 0.7649], ["Ge", 0.5471, 0.9798, 0.7794], ["O", 0.5917, 0.0883, 0.461], ["Ge", 0.1733, 0.6108, 0.5168], ["O", 0.7714, 0.4979, 0.7641], ["O", 0.3282, 0.9779, 0.6753], ["O", 0.4296, 0.4882, 0.9618], ["O", 0.1459, 0.1763, 0.6718], ["O", 0.7877, 0.4125, 0.6376], ["O", 0.9232, 0.676, 0.9121], ["Ge", 0.7725, 0.2261, 0.8159], ["Ge", 0.82, 0.5569, 0.652], ["Ge", 0.229, 0.3033, 0.686], ["O", 0.863, 0.076, 0.9385], ["Ge", 0.067, 0.6486, 0.6708], ["O", 0.4523, 0.8921, 0.5426], ["Ge", 0.3507, 0.405, 0.4965], ["O", 0.9218, 0.9953, 0.7326], ["O", 0.015, 0.8668, 0.7983], ["Ge", 0.1823, 0.1402, 0.512], ["O", 0.6491, 0.1675, 0.9744], ["O", 0.8355, 0.5235, 0.5193], ["O", 0.0183, 0.9123, 0.9043], ["O", 0.4789, 0.9362, 0.8248], ["O", 0.9532, 0.5473, 0.6782], ["Ge", 0.6877, 0.9675, 0.6545], ["Ge", 0.6684, 0.4384, 0.8947], ["Ge", 0.9337, 0.6377, 0.5121], ["O", 0.0247, 0.7815, 0.649], ["O", 0.3964, 0.7336, 0.6885], ["O", 0.3769, 0.9, 0.4582], ["O", 0.7081, 0.8461, 0.5546], ["O", 0.5128, 0.6712, 0.5329], ["O", 0.39, 0.9835, 0.9034], ["Ge", 0.718, 0.6252, 0.7397], ["Ge", 0.1875, 0.6321, 0.9311], ["O", 0.0497, 0.6574, 0.5478], ["O", 0.4536, 0.1731, 0.8518], ["O", 0.6489, 0.5063, 0.5787], ["Ge", 0.9892, 0.5896, 0.8755], ["Ge", 0.014, 0.0517, 0.9283], ["O", 0.6341, 0.9734, 0.9313], ["O", 0.3944, 0.2638, 0.9593], ["O", 0.5298, 0.7624, 0.9057], ["O", 0.0326, 0.1151, 0.7992], ["Ge", 0.7744, 0.1305, 0.5796], ["O", 0.6926, 0.048, 0.7002], ["O", 0.8612, 0.3835, 0.9905], ["O", 0.1227, 0.1229, 0.463], ["O", 0.2217, 0.4992, 0.5565], ["O", 0.4481, 0.4899, 0.6922], ["O", 0.6391, 0.309, 0.8164], ["O", 0.1197, 0.068, 0.9661], ["Ge", 0.6716, 0.3749, 0.6053], ["Ge", 0.4829, 0.632, 0.9326], ["In", 0.697, 0.1468, 0.9105], ["O", 0.9796, 0.4476, 0.8977], ["O", 0.4778, 0.8995, 0.7416], ["Ge", 0.8497, 0.3802, 0.4983], ["O", 0.9123, 0.3868, 0.4502], ["O", 0.4537, 0.4189, 0.5353], ["O", 0.6801, 0.0687, 0.6155], ["In", 0.1387, 0.336, 0.9082], ["O", 0.7245, 0.3002, 0.4932], ["O", 0.571, 0.3147, 0.9052], ["O", 0.173, 0.5901, 0.6371], ["O", 0.8432, 0.7541, 0.4975], ["O", 0.7172, 0.5153, 0.8515], ["Ge", 0.0391, 0.9872, 0.7677], ["O", 0.0072, 0.2819, 0.9489], ["O", 0.3323, 0.6789, 0.9295], ["O", 0.6092, 0.836, 0.4771], ["O", 0.5553, 0.8897, 0.6554], ["O", 0.7982, 0.8426, 0.8693], ["Ge", 0.4345, 0.3747, 0.9236], ["O", 0.2466, 0.0447, 0.8337], ["Ge", 0.5036, 0.2433, 0.8063], ["O", 0.131, 0.177, 0.5602], ["O", 0.1712, 0.4226, 0.7113], ["O", 0.1474, 0.5028, 0.7942], ["Ge", 0.8203, 0.4815, 0.814], ["O", 0.7046, 0.2657, 0.5714], ["In", 0.8468, 0.8105, 0.8109], ["O", 0.6197, 0.5695, 0.4565], ["Ge", 0.5113, 0.5433, 0.56], ["O", 0.8785, 0.3407, 0.8196], ["Ge", 0.3899, 0.033, 0.8532], ["O", 0.9108, 0.1718, 0.602], ["O", 0.5784, 0.6598, 0.9764], ["Ge", 0.5002, 0.8976, 0.9279], ["O", 0.2503, 0.0086, 0.5259], ["O", 0.5394, 0.3409, 0.6316], ["Ge", 0.781, 0.0457, 0.7432], ["Ge", 0.176, 0.4684, 0.6059], ["O", 0.4074, 0.3504, 0.7909], ["O", 0.7958, 0.0546, 0.535], ["Ge", 0.1283, 0.143, 0.8392], ["O", 0.1411, 0.6179, 0.8788], ["Ge", 0.4408, 0.8813, 0.6904], ["O", 0.2698, 0.5321, 0.4834], ["O", 0.7539, 0.1145, 0.8508], ["O", 0.8078, 0.8749, 0.652], ["O", 0.9632, 0.3215, 0.5298], ["O", 0.4136, 0.3788, 0.4488], ["O", 0.423, 0.8773, 0.9759], ["Ge", 0.5804, 0.8119, 0.5287], ["O", 0.1737, 0.4858, 0.9501], ["O", 0.7998, 0.742, 0.7566], ["Ge", 0.898, 0.7987, 0.6177], ["O", 0.2719, 0.2663, 0.4963], ["O", 0.1164, 0.7235, 0.9654], ["O", 0.0606, 0.3693, 0.61], ["O", 0.5275, 0.5223, 0.8966], ["Ge", 0.8894, 0.8278, 0.9116], ["Ge", 0.8462, 0.9038, 0.5281], ["O", 0.0715, 0.1456, 0.8891], ["O", 0.3354, 0.587, 0.757], ["Ge", 0.1903, 0.544, 0.7459]]}, "definitions": "The barrier for holes is the channel's valence edge less the insulator's, and that for electrons is the insulator's conduction edge less the channel's. By our own rule, the glass's valence edge passes over one filled level for every 20 anions, which in oxides usually puts it 0.2 to 0.7 eV under the highest, and with nitrogen can put it further. Its conduction edge passes over up to as many empty levels that are spread over fewer than ten atoms.", "run_times": ["r²SCAN and HSE06 on the channel's crystal in our DFT code (8 atoms): 85 s on 16 vCPUs (Intel Xeon).", "melt, quench and vibrations of the glass with PET-MAD, 6 runs (115 atoms): 875 to 4,370 s each on 4 vCPUs (AMD EPYC, Intel Xeon).", "r²SCAN relaxation of the glass in our DFT code, 6 runs (115 atoms): 143 to 921 s each on 16 vCPUs (AMD EPYC, Intel Xeon).", "levels of the glass in our DFT code, once with HSE06 and twice with dielectric-dependent PBE0, 6 runs (115 atoms): 534 to 955 s each on 16 vCPUs (AMD EPYC, Intel Xeon).", "melt and quench of the insulator on the channel with PET-MAD, 10 runs (233 atoms): 832 to 1,341 s each on 16 vCPUs (AMD EPYC, Intel Xeon).", "r²SCAN relaxation of the stack in our DFT code, 10 runs (233 atoms): 201 to 411 s each on 16 vCPUs (AMD EPYC, Intel Xeon)."]}